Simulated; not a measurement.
{"formula": "MgNi2F6", "space_group": "P-31m", "property": "altermagnetism and spin splitting", "method": {"name": "r²SCAN+U (U = 2.4 eV on Ni)", "program": "dft", "known_error": "Its classing of a given order agreed with a second analysis for all 137 antiferromagnets in our tests, so it is as sure as the calculated order and structure."}, "notes": ["These values belong to the calculated collinear order, which may well not be the real one, and another order would have others.", "The remaining notes are on the crystal's structure and ground state.", "In our tests on five chlorides and bromides, the gap in r²SCAN with a U was up to 1.5 eV too narrow. We have tested no fluoride, whose gap may be several eV too narrow.", "r²SCAN+U can choose the wrong magnetic order, or give one to a crystal that really has none."], "caution": "The crystal's structure or ground state is in some doubt; see the notes after the results.", "structure": {"cell": {"a": 5.041, "c": 4.436}, "sites": [["Mg", "1a", 0, 0, 0], ["Ni", "2d", "1/3", "2/3", 0.5], ["F", "6k", 0.3305, 0, 0.2554]], "relaxed_in": "r²SCAN+U (U = 2.4 eV on Ni)", "starting_structure": "a calculated one from the Alexandria database"}, "values": {"is_altermagnet": false, "largest_spin_moment_within_a_sphere_μB": 1.75}, "ground_state": {"method": "r²SCAN+U", "program": "dft", "energy_above_hull_meV_per_atom": 28, "magnetic_order": "antiferromagnetic", "kind_of_order_is_decided_in_this_method": false}, "notes_on_the_results": {"notes": ["In the calculated order, spins are parallel out to 2.91 Å, and opposed in all of the Ni–Ni pairs at 4.44 Å and in none at 5.04 Å. The real crystal's pattern can be another.", "It isn't an altermagnet, since a translation takes one spin's atoms to the other's, which makes the two spins' bands the same at every k-point. None of the orders that were searched is one.", "The remaining notes are on the crystal's structure and ground state.", "The magnetic order is undecided, since the lowest states are too close to rank with confidence.", "The gap depends on the order: in r²SCAN+U and on the same k-points, another state, with a net moment of 4.0 μB per formula unit, has a gap that is 0.15 eV narrower."]}}